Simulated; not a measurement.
{"formula": "CaTa2O6", "space_group": "Pnma", "property": "thermal expansion", "method": {"name": "the quasi-harmonic approximation to first order (Grüneisen's relation), by finite displacements in r²SCAN", "program": "The DFT code for the forces and stresses, with our own scripts for the phonons and their sums", "known_error": "In our test of r²SCAN on 31 insulators without moments, mostly simple and all bonded in three dimensions, the mean coefficient near 300 K was typically 9% from the measured one, and nine in ten were within 20%, while the seven whose axes were compared, all uniaxial, were typically 1 × 10⁻⁶/K off along an axis and 4 at worst, which a crystal that expands more may exceed."}, "notes": ["The phonons are frozen waves at 4 special wavevectors, in supercells of up to 72 atoms, with the crystal pulled and pushed by up to 0.8%.", "The modes and the stiffness are kept as at 0 K, so above 300 K a real crystal's coefficient usually rises further than these do.", "The full quasi-harmonic approximation, which lets the crystal soften as it swells and here, as a simplification, takes each frequency as a straight line in the strain, tends to overshoot in insulators.", "In our test, a finer set of wavevectors typically moved the Grüneisen parameter of a group of modes by under 0.1, but by up to 0.4, and its mean frequency by up to 6%.", "The listed modes are at the volume of 0 K, and their Grüneisen parameters are for pressure from all sides. A single mode's is less sure than a group's, above all at a low frequency.", "Left out are defects, melting and other changes of phase, and any anharmonicity beyond the modes' shift with strain.", "A mean coefficient is over the directions, and at one temperature unless a range is named. The bulk moduli are Reuss's bound. Those at 0 and 300 K are the static lattice's at those temperatures' volumes, so they have only the softening that comes from swelling. The modes are grouped by frequency, and their Grüneisen parameters are weighted by heat capacity. Those, the thermal pressures and any compliances are at the volume of 0 K with zero-point motion, and the mean coefficient is the thermal pressure over three times the modulus there.", "Wavevectors q are in the reciprocal axes of the conventional cell.", "The values leave out spin–orbit coupling.", "The remaining notes are on the crystal's structure and ground state.", "In a wide-gap oxide of Ti, V, Nb, Ta, Mo or W, the gap in r²SCAN is typically 0 to 15% below the measured edge of absorption, by our tests."], "structure": {"cell": {"a": 11.095, "b": 7.505, "c": 5.362}, "sites": [["Ca", "4c", 0.0418, 0.25, 0.0417], ["Ta", "8d", 0.1412, 0.5056, 0.5378], ["O", "4c", 0.1448, 0.25, 0.4479], ["O", "4c", 0.378, 0.25, 0.1629], ["O", "8d", 0.024, 0.5406, 0.2711], ["O", "8d", 0.2123, 0.061, 0.8702]], "relaxed_in": "r²SCAN", "starting_structure": "a measured one from the Crystallography Open Database"}, "values": {"mean_linear_expansion_at_300_K_1e-6_per_K": 8.1, "expansion_by_axis_at_300_K_1e-6_per_K": {"a": 3.6, "b": 8.9, "c": 11.8}, "thermal_pressure_by_axis_at_300_K_MPa_per_K": {"a": 2.5, "b": 4.1, "c": 3.3}, "compliances_at_0_K_per_TPa": {"S11": 4.59, "S22": 2.84, "S33": 5.97, "S12": -0.19, "S13": -2.18, "S23": -0.64}, "mean_linear_expansion_by_temperature_1e-6_per_K": {"100 K": 3.7, "200 K": 6.7, "300 K": 8.1, "400 K": 8.8, "500 K": 9.2, "700 K": 9.6, "1000 K": 9.8, "1300 K": 9.9}, "mean_linear_expansion_from_300_to_1000_K_1e-6_per_K": 9.4, "fully_quasi_harmonic_expansion_at_300_K_1e-6_per_K": 8.5, "mean_gruneisen_parameter_at_300_K": 1.3, "mean_frequency_by_third_of_the_modes_cm-1": {"lowest": 151, "middle": 329, "highest": 612}, "gruneisen_parameter_by_third_of_the_modes": {"lowest": 1.7, "middle": 1.0, "highest": 1.0}, "part_of_mean_expansion_by_third_of_the_modes_1e-6_per_K": {"lowest": 4.4, "middle": 2.2, "highest": 1.4}, "thermal_pressure_at_300_K_MPa_per_K": 3.3, "zero_point_swelling_percent_of_volume": 0.68, "volume_at_300_K_Å3_per_atom": 12.54, "density_at_300_K_g_per_cm3": 7.33, "static_bulk_modulus_GPa": 140, "bulk_modulus_at_0_K_GPa": 136, "bulk_modulus_at_300_K_GPa": 133, "heat_capacity_at_constant_pressure_at_300_K_J_per_K_mol_atoms": 19.2, "specific_heat_at_300_K_J_per_g_K": 0.347, "calculated_wavevectors": [{"at": "q = (1/2, 0, 0)", "percent_of_zone": 25.0, "modes_as_cm-1_and_gruneisen_parameter": [[37, 1.6], [37, 1.6], [49, 1.9], [49, 1.9], [54, 3.7], [54, 3.7], [90, 0.9], [90, 0.9], [91, 1.6], [91, 1.6], [111, 0.8], [111, 0.8], [134, 1.9], [134, 1.9], [139, 2.3], [139, 2.3], [143, 1.3], [143, 1.3], [166, 2.7], [166, 2.7], [175, 2.84], [175, 2.84], [180, 2.13], [180, 2.13], [182, 2.47], [182, 2.47], [192, 0.43], [192, 0.43], [206, 2.44], [206, 2.44], [214, 1.62], [214, 1.62], [221, 2.98], [221, 2.98], [226, 2.44], [226, 2.44], [241, 0.98], [241, 0.98], [250, 1.54], [250, 1.54], [254, -0.12], [254, -0.12], [256, 1.84], [256, 1.84], [278, 1.01], [278, 1.01], [302, 0.67], [302, 0.67], [309, 0.58], [309, 0.58], [318, 0.41], [318, 0.41], [322, 0.72], [322, 0.72], [339, 1.45], [339, 1.45], [353, 1.17], [353, 1.17], [358, 0.49], [358, 0.49], [360, 1.72], [360, 1.72], [375, 0.58], [375, 0.58], [381, 1.65], [381, 1.65], [400, 1.47], [400, 1.47], [415, 1.44], [415, 1.44], [429, 0.78], [429, 0.78], [445, 1.15], [445, 1.15], [455, 1.0], [455, 1.0], [464, 0.93], [464, 0.93], [472, 1.06], [472, 1.06], [488, 0.81], [488, 0.81], [500, 1.11], [500, 1.11], [518, 1.31], [518, 1.31], [523, 1.3], [523, 1.3], [554, 1.09], [554, 1.09], [624, 1.05], [624, 1.05], [639, 1.0], [639, 1.0], [640, 1.05], [640, 1.05], [644, 0.97], [644, 0.97], [675, 0.9], [675, 0.9], [726, 0.79], [726, 0.79], [859, 0.63], [859, 0.63], [875, 0.52], [875, 0.52], [898, 0.54], [898, 0.54]]}, {"at": "q = (1/2, 1/2, 0)", "percent_of_zone": 25.0, "modes_as_cm-1_and_gruneisen_parameter": [[74, 1.2], [74, 1.2], [74, 1.2], [74, 1.2], [101, 0.9], [101, 0.9], [101, 0.9], [101, 0.9], [128, 1.7], [128, 1.7], [128, 1.7], [128, 1.7], [145, 0.8], [145, 0.8], [145, 0.8], [145, 0.8], [153, 0.8], [153, 0.8], [153, 0.8], [153, 0.8], [174, 1.89], [174, 1.89], [174, 1.89], [174, 1.89], [188, 2.5], [188, 2.5], [188, 2.5], [188, 2.5], [217, 2.66], [217, 2.66], [217, 2.66], [217, 2.66], [219, 2.24], [219, 2.24], [219, 2.24], [219, 2.24], [246, 0.41], [246, 0.41], [246, 0.41], [246, 0.41], [267, 0.96], [267, 0.96], [267, 0.96], [267, 0.96], [272, 0.91], [272, 0.91], [272, 0.91], [272, 0.91], [292, 1.0], [292, 1.0], [292, 1.0], [292, 1.0], [339, 1.45], [339, 1.45], [339, 1.45], [339, 1.45], [349, 0.91], [349, 0.91], [349, 0.91], [349, 0.91], [380, 1.56], [380, 1.56], [380, 1.56], [380, 1.56], [406, 0.71], [406, 0.71], [406, 0.71], [406, 0.71], [423, 0.85], [423, 0.85], [423, 0.85], [423, 0.85], [450, 1.12], [450, 1.12], [450, 1.12], [450, 1.12], [458, 0.98], [458, 0.98], [458, 0.98], [458, 0.98], [483, 1.06], [483, 1.06], [483, 1.06], [483, 1.06], [537, 1.22], [537, 1.22], [537, 1.22], [537, 1.22], [599, 1.15], [599, 1.15], [599, 1.15], [599, 1.15], [642, 0.98], [642, 0.98], [642, 0.98], [642, 0.98], [658, 0.94], [658, 0.94], [658, 0.94], [658, 0.94], [820, 0.67], [820, 0.67], [820, 0.67], [820, 0.67], [882, 0.54], [882, 0.54], [882, 0.54], [882, 0.54]]}, {"at": "q = (1/2, 0, 1/2)", "percent_of_zone": 25.0, "modes_as_cm-1_and_gruneisen_parameter": [[55, 3.6], [55, 3.6], [57, 2.5], [57, 2.5], [75, 1.2], [75, 1.2], [85, 0.5], [85, 0.5], [95, 0.1], [95, 0.1], [119, 0.6], [119, 0.6], [135, 0.6], [135, 0.6], [136, 1.3], [136, 1.3], [143, 1.4], [143, 1.4], [155, 1.4], [155, 1.4], [171, 2.7], [171, 2.7], [175, 3.66], [175, 3.66], [186, 2.69], [186, 2.69], [199, 1.48], [199, 1.48], [206, 2.15], [206, 2.15], [216, 2.7], [216, 2.7], [222, 1.62], [222, 1.62], [227, 2.26], [227, 2.26], [246, 1.61], [246, 1.61], [249, 1.39], [249, 1.39], [250, 1.49], [250, 1.49], [256, 0.02], [256, 0.02], [266, 1.28], [266, 1.28], [289, 1.17], [289, 1.17], [304, 0.52], [304, 0.52], [315, 0.5], [315, 0.5], [317, 0.98], [317, 0.98], [318, 0.54], [318, 0.54], [352, 1.46], [352, 1.46], [361, 1.24], [361, 1.24], [366, 1.26], [366, 1.26], [367, 1.8], [367, 1.8], [374, 0.59], [374, 0.59], [401, 1.11], [401, 1.11], [416, 1.12], [416, 1.12], [425, 1.46], [425, 1.46], [437, 0.62], [437, 0.62], [460, 0.77], [460, 0.77], [468, 1.08], [468, 1.08], [481, 1.01], [481, 1.01], [496, 1.27], [496, 1.27], [507, 0.91], [507, 0.91], [526, 1.28], [526, 1.28], [542, 1.16], [542, 1.16], [552, 1.06], [552, 1.06], [598, 1.0], [598, 1.0], [606, 1.06], [606, 1.06], [627, 1.05], [627, 1.05], [634, 1.04], [634, 1.04], [641, 1.06], [641, 1.06], [812, 0.55], [812, 0.55], [816, 0.65], [816, 0.65], [875, 0.59], [875, 0.59], [882, 0.57], [882, 0.57]]}, {"at": "q = (1/2, 1/2, 1/2)", "percent_of_zone": 25.0, "modes_as_cm-1_and_gruneisen_parameter": [[82, 0.6], [82, 0.6], [82, 0.6], [82, 0.6], [110, 0.8], [110, 0.8], [110, 0.8], [110, 0.8], [122, 0.6], [122, 0.6], [122, 0.6], [122, 0.6], [137, 0.7], [137, 0.7], [137, 0.7], [137, 0.7], [147, 1.3], [147, 1.3], [147, 1.3], [147, 1.3], [174, 1.31], [174, 1.31], [174, 1.31], [174, 1.31], [191, 2.98], [191, 2.98], [191, 2.98], [191, 2.98], [205, 3.3], [205, 3.3], [205, 3.3], [205, 3.3], [238, 1.54], [238, 1.54], [238, 1.54], [238, 1.54], [244, 1.5], [244, 1.5], [244, 1.5], [244, 1.5], [260, 0.64], [260, 0.64], [260, 0.64], [260, 0.64], [278, 0.95], [278, 0.95], [278, 0.95], [278, 0.95], [294, 1.26], [294, 1.26], [294, 1.26], [294, 1.26], [325, 0.66], [325, 0.66], [325, 0.66], [325, 0.66], [363, 1.3], [363, 1.3], [363, 1.3], [363, 1.3], [378, 1.33], [378, 1.33], [378, 1.33], [378, 1.33], [400, 0.96], [400, 0.96], [400, 0.96], [400, 0.96], [420, 0.42], [420, 0.42], [420, 0.42], [420, 0.42], [437, 1.28], [437, 1.28], [437, 1.28], [437, 1.28], [468, 1.13], [468, 1.13], [468, 1.13], [468, 1.13], [495, 1.02], [495, 1.02], [495, 1.02], [495, 1.02], [558, 1.1], [558, 1.1], [558, 1.1], [558, 1.1], [604, 1.07], [604, 1.07], [604, 1.07], [604, 1.07], [625, 1.06], [625, 1.06], [625, 1.06], [625, 1.06], [628, 1.05], [628, 1.05], [628, 1.05], [628, 1.05], [844, 0.61], [844, 0.61], [844, 0.61], [844, 0.61], [853, 0.56], [853, 0.56], [853, 0.56], [853, 0.56]]}]}, "measured": ["Measured: volume 12.41 Å³/atom (diffraction)."], "ground_state": {"method": "r²SCAN", "program": "dft", "energy_above_hull_meV_per_atom": 0, "magnetic_order": "none"}, "notes_on_the_results": {"notes": ["The wavevectors were chosen by the learned potentials PET-OMAD and PET-OMat, which give 9.0 and 9.7 × 10⁻⁶/K for the mean coefficient at 300 K, on structures that the potentials relaxed and DFT didn't. To judge by them, this set may miss the mean coefficient by 0.3 × 10⁻⁶/K, and an axis by 1.2.", "Modes with a negative Grüneisen parameter cancel under 1% of what the rest adds to the mean coefficient.", "In DFT the crystal has no imaginary mode at the wavevectors that were calculated for these numbers, near the volume that zero-point motion gives it. It is stable throughout the zone in the learned potentials PET-OMAD and PET-OMat, on structures that the potentials relaxed and DFT didn't. But in the learned potential PET-MAD, which relaxes the structure in place of DFT, the crystal has an imaginary mode of 32i cm⁻¹ at rest or under a slight strain. None of the distortions that DFT tried, which a separate search in learned potentials chose and which were frozen in with nothing relaxed, lowers its energy by as much as 0.3 meV per atom. If it has a very soft mode after all, so few wavevectors miss what that adds.", "A separate calculation of its harmonic spectrum, by frozen waves, found no imaginary mode at its own wavevectors."]}, "run_times": {"this_property": ["The learned potential PET-OMAD, relaxation, and quasi-harmonic phonons in supercells (36-atom unit cell): 9.1 min on 16 vCPUs (AMD EPYC).", "The learned potential PET-MAD, relaxation, and quasi-harmonic phonons in supercells (36-atom unit cell): 11 min on 16 vCPUs (AMD EPYC).", "The learned potential PET-OMat, relaxation, and quasi-harmonic phonons in supercells (36-atom unit cell): 6.7 min on 16 vCPUs (AMD EPYC).", "The learned potential PET-MAD, search for soft phonons and shears in small supercells, with nothing relaxed (36-atom unit cell, 8 irreducible q-points): 80 s on 4 vCPUs (AMD EPYC).", "The learned potential PET-OMat, search for soft phonons and shears in small supercells, with nothing relaxed (36-atom unit cell, 8 irreducible q-points): 61 s on 4 vCPUs (AMD EPYC).", "r²SCAN single point, 353 runs: from 19 s (36 atoms, 96 k-points) to 44 s (72 atoms, 18 k-points) on 16 vCPUs (AMD EPYC), summing to 2.7 h.", "r²SCAN single point, 46 runs (36 atoms, 48 k-points): 27 to 44 s each on 4 vCPUs, summing to 25 min.", "Together these used 52 vCPU-hours."]}}